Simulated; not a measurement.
{"material": "amorphous SiO₂/largely crystalline HfO₂ with an oxide layer of Ra", "family": "dipole layers between amorphous silica and largely crystalline hafnia", "design": {"dopant": "Ra", "codopant": null, "share": 50}, "added_cations_1e14_per_cm2": {"Ra": 7.26}, "method": "Learned potentials made this structure. NEP89 quenched the two films, and PET-MAD relaxed them, and then, with every mass set to 25 u, melted the middle of the stack at 5000 K, held it at 3200 K for 4.5 ps, cooled it to 1400 K in 9 ps and then to 100 K, and relaxed it. r²SCAN at 500 eV (PAW, Γ point, dipole correction) then relaxed it for up to 12 steps, towards 0.12 eV/Å. Atoms tagged 0 stayed where the potentials put them, and those tagged 2 moved as one body. The undoped stacks' and crystalline oxides' values were calculated beforehand in the DFT code, with the same PAW files. A threshold shift is the vacuum step of a blank, which is the same stack with a layer of HfO₂, less this stack's.", "check_against_measurements": "This method missed its check: for six elements, differences between mean shifts were 0.32 V off, where 0.25 was allowed and predicting no change gives 0.44. That supports a large change's direction, and not its size. The other quantities are unchecked. No measured shift was compared for Ra.", "limits": "There is no silicon channel, gate metal or fixed charge, and the layer was put at the interface by hand. The potentials have no explicit long-range electrostatics. PET-MAD's energies favour large dipoles more than r²SCAN's do, so it probably exaggerates differences between layers. The slab's free faces can set its gap. The melt's height is fixed by an assumed volume for each oxide, which the added thickness mostly repeats.", "note": "This is one small glass. Its step scatters from glass to glass by 0.6 to 1.2 V, depending on the layer, so only the mean of many is a prediction. A state's shares are as the DFT code divides it among the atoms, and another division would give other shares.", "zero_of_the_shifts": "The blank only adds HfO₂ to HfO₂, which should shift nothing, yet its vacuum step lies 0.26 ± 0.05 V from that of the stack with no layer, for an unknown cause. So the zero of these shifts is unsure by about that much, and those from the blank were mostly more negative than the measured ones.", "threshold_shift_of_all_cells_V": {"mean": -1.057, "standard_error": 0.083, "cells": 127, "mean_from_the_stack_with_no_layer": -0.793}, "r2SCAN": {"vacuum_step_hafnia_less_silica_eV": -1.331, "slab_gap_eV": 3.106, "highest_filled_state_shares": {"O": 0.95, "Si": 0.01, "Hf": 0.02, "Ra": 0.02}, "lowest_empty_state_shares": {"O": 0.47, "Si": 0.0, "Hf": 0.53, "Ra": 0.0}, "threshold_shift_V": -0.565, "largest_force_left_eV_per_angstrom": 0.084, "dopants": {"Ra": {"effective_coordination_number": 6.35, "oxygen_bond_angstrom": 2.869, "share_of_its_oxygens_on_Si": 0.49, "share_of_its_oxygens_on_Hf": 0.68}}, "Si_O_Si_bridges": 41, "oxygens_on_one_Si": 14, "O_O_bonds": 0}, "structure_from_the_learned_potentials": {"cell_angstrom": [10.5, 10.5, 30.0], "elements": "O O O O Si Si O Si Si Si Si O O Si O O O O Si O O O Si O O O Si Si O Si Si Si Si O O O O Si O O O Si O Si O O O O Si O O O O O O Si Si O Si O O O O O Si O O O O Si O O Hf O O O O O O O O O O O O O O Hf O Hf O Hf O O Hf O O O O O Hf Hf O Hf O O O O O Hf O Hf Hf Hf O Hf O Hf O Hf O O O O O O Hf Hf Hf O Hf O O O Hf Hf Hf O O O O Hf Hf O O O O Ra Ra Ra Ra Ra O Ra Ra Ra O O O O", "tags": "1110011010111111010010010010010001010111011110111000001101001110101001011121111211222112221122121211212122222221122212121212111222121121211211121111111111111111", "positions_angstrom": [[1.918, 2.844, 10.04], [8.496, 9.449, 11.688], [0.058, 3.573, 14.278], [1.158, 9.436, 7.264], [10.282, 9.322, 8.07], [6.182, 8.268, 9.902], [6.598, 1.941, 11.989], [3.871, 9.848, 6.578], [2.289, 4.384, 17.76], [7.702, 5.45, 6.53], [3.446, 9.515, 9.77], [3.865, 5.852, 11.131], [8.342, 4.871, 13.508], [9.152, 9.044, 13.088], [2.458, 7.135, 12.837], [7.894, 3.542, 10.193], [6.388, 6.367, 6.33], [1.378, 5.576, 10.99], [8.786, 3.986, 8.923], [4.925, 8.612, 6.408], [10.278, 4.329, 9.411], [4.45, 1.598, 8.9], [5.206, 7.167, 7.091], [2.877, 0.441, 10.471], [5.641, 7.363, 8.656], [8.546, 9.056, 5.49], [2.537, 6.783, 11.285], [4.771, 2.083, 7.386], [7.656, 3.997, 5.795], [1.321, 4.393, 9.832], [1.164, 9.407, 5.652], [3.706, 4.853, 7.986], [9.131, 0.048, 5.893], [4.895, 4.707, 9.11], [3.899, 6.18, 7.051], [5.292, 2.978, 14.204], [9.299, 10.493, 7.523], [7.953, 2.268, 11.189], [0.227, 8.861, 13.111], [6.059, 4.775, 11.736], [9.624, 7.906, 7.61], [3.383, 1.994, 10.106], [7.427, 9.198, 9.384], [7.874, 0.799, 14.764], [2.611, 8.164, 10.313], [0.422, 7.996, 5.244], [4.953, 9.286, 10.317], [8.456, 1.05, 10.25], [4.847, 4.611, 10.729], [3.931, 3.467, 7.155], [6.352, 2.299, 7.254], [4.395, 0.877, 6.343], [0.125, 0.099, 5.187], [2.744, 9.601, 5.393], [8.964, 10.444, 13.958], [8.619, 9.944, 10.19], [9.46, 7.758, 5.974], [8.275, 2.392, 14.73], [7.792, 2.586, 6.601], [8.871, 6.288, 5.754], [6.553, 7.434, 11.219], [6.365, 0.609, 14.215], [8.323, 7.727, 13.565], [8.246, 1.367, 5.611], [5.513, 1.716, 13.224], [8.867, 2.793, 7.812], [4.182, 0.944, 12.833], [2.251, 5.004, 8.685], [7.91, 5.144, 8.135], [9.08, 3.443, 13.69], [3.472, 9.816, 8.166], [10.135, 9.526, 9.669], [3.92, 4.106, 20.171], [2.883, 9.526, 21.186], [1.507, 9.496, 24.811], [9.3, 4.401, 19.596], [4.158, 3.116, 11.044], [2.291, 7.815, 19.08], [8.877, 0.492, 18.765], [6.75, 5.998, 24.813], [3.867, 4.676, 18.129], [2.397, 8.177, 16.304], [1.822, 7.746, 22.994], [9.565, 9.501, 24.761], [9.561, 6.006, 24.768], [8.153, 9.567, 21.15], [2.666, 0.815, 18.721], [5.602, 0.749, 24.382], [4.352, 4.256, 22.801], [8.194, 6.002, 23.291], [7.634, 8.338, 18.326], [8.247, 7.845, 20.13], [4.352, 0.749, 22.796], [7.078, 4.251, 22.998], [6.93, 6.279, 12.83], [7.076, 0.75, 22.997], [5.938, 8.06, 20.215], [4.308, 6.008, 24.759], [7.383, 3.299, 17.956], [0.367, 2.124, 20.591], [5.606, 4.25, 24.385], [1.993, 0.808, 20.522], [7.076, 7.75, 23.0], [5.569, 6.615, 21.348], [1.825, 0.749, 22.994], [9.604, 0.75, 22.807], [9.564, 2.5, 24.762], [6.751, 9.5, 24.813], [1.822, 4.252, 22.988], [2.94, 9.498, 23.278], [4.309, 9.501, 24.751], [9.344, 0.767, 20.631], [2.513, 10.187, 16.95], [0.359, 0.748, 24.388], [9.603, 4.252, 22.808], [5.602, 7.749, 24.386], [2.197, 3.191, 16.719], [0.36, 4.249, 24.389], [3.609, 5.957, 21.133], [0.357, 7.747, 24.392], [7.728, 6.158, 21.162], [1.506, 5.995, 24.812], [0.431, 9.951, 20.707], [1.507, 2.502, 24.805], [5.491, 6.555, 14.069], [5.736, 5.219, 19.917], [7.28, 3.813, 19.777], [2.942, 6.0, 23.28], [8.192, 9.5, 23.29], [4.309, 2.501, 24.75], [0.276, 4.284, 20.804], [6.75, 2.5, 24.809], [7.986, 0.301, 16.282], [1.824, 4.112, 19.356], [8.194, 2.5, 23.288], [1.269, 8.024, 20.715], [2.941, 2.501, 23.275], [5.41, 2.761, 19.83], [8.043, 2.343, 21.089], [9.604, 7.747, 22.807], [0.791, 6.121, 21.157], [0.94, 7.58, 17.554], [9.013, 9.452, 17.389], [4.351, 7.748, 22.798], [1.393, 5.63, 17.183], [9.14, 2.59, 12.277], [4.489, 9.905, 17.057], [3.586, 4.755, 14.129], [0.153, 6.471, 14.275], [4.15, 9.038, 13.884], [5.534, 0.24, 20.479], [1.189, 0.993, 13.041], [0.531, 9.743, 17.523], [5.245, 2.111, 16.891], [4.834, 7.423, 17.8], [9.92, 2.714, 17.153], [10.107, 7.805, 19.362], [2.359, 0.492, 15.229], [9.74, 7.75, 16.473], [3.023, 2.48, 21.174]]}, "structure_after_r2SCAN": {"cell_angstrom": [10.5, 10.5, 30.0], "elements": "O O O O Si Si O Si Si Si Si O O Si O O O O Si O O O Si O O O Si Si O Si Si Si Si O O O O Si O O O Si O Si O O O O Si O O O O O O Si Si O Si O O O O O Si O O O O Si O O Hf O O O O O O O O O O O O O O Hf O Hf O Hf O O Hf O O O O O Hf Hf O Hf O O O O O Hf O Hf Hf Hf O Hf O Hf O Hf O O O O O O Hf Hf Hf O Hf O O O Hf Hf Hf O O O O Hf Hf O O O O Ra Ra Ra Ra Ra O Ra Ra Ra O O O O", "tags": "1110011010111111010010010010010001010111011110111000001101001110101001011121111211222112221122121211212122222221122212121212111222121121211211121111111111111111", "positions_angstrom": [[1.929, 2.854, 10.042], [8.425, 9.526, 11.688], [0.304, 3.486, 14.126], [1.158, 9.436, 7.264], [10.282, 9.322, 8.07], [6.184, 8.23, 9.929], [6.742, 1.885, 11.975], [3.871, 9.848, 6.578], [2.754, 4.35, 17.673], [7.702, 5.45, 6.53], [3.458, 9.502, 9.774], [3.892, 5.84, 11.027], [8.529, 4.735, 13.394], [9.259, 8.985, 12.95], [2.631, 7.124, 12.824], [7.936, 3.535, 10.207], [6.388, 6.367, 6.33], [1.399, 5.596, 11.001], [8.786, 3.986, 8.923], [4.925, 8.612, 6.408], [10.284, 4.351, 9.395], [4.45, 1.598, 8.9], [5.206, 7.167, 7.091], [2.88, 0.435, 10.459], [5.641, 7.363, 8.656], [8.546, 9.056, 5.49], [2.596, 6.782, 11.272], [4.771, 2.083, 7.386], [7.656, 3.997, 5.795], [1.325, 4.406, 9.846], [1.164, 9.407, 5.652], [3.706, 4.853, 7.986], [9.131, 0.048, 5.893], [4.921, 4.663, 9.08], [3.899, 6.18, 7.051], [5.434, 2.841, 14.163], [9.299, 10.493, 7.523], [8.061, 2.212, 11.142], [0.317, 8.764, 12.791], [6.068, 4.74, 11.722], [9.624, 7.906, 7.61], [3.387, 1.99, 10.108], [7.424, 9.144, 9.372], [8.136, 0.714, 14.732], [2.619, 8.148, 10.28], [0.422, 7.996, 5.244], [4.959, 9.257, 10.33], [8.449, 1.033, 10.107], [4.865, 4.583, 10.705], [3.931, 3.467, 7.155], [6.352, 2.299, 7.254], [4.395, 0.877, 6.343], [0.125, 0.099, 5.187], [2.744, 9.601, 5.393], [9.213, 10.326, 13.93], [8.598, 9.93, 10.163], [9.46, 7.758, 5.974], [8.54, 2.303, 14.667], [7.792, 2.586, 6.601], [8.871, 6.288, 5.754], [6.567, 7.387, 11.236], [6.609, 0.522, 14.218], [8.463, 7.65, 13.44], [8.246, 1.367, 5.611], [5.694, 1.582, 13.211], [8.867, 2.793, 7.812], [4.413, 0.77, 12.747], [2.251, 5.004, 8.685], [7.91, 5.144, 8.135], [9.307, 3.32, 13.578], [3.472, 9.816, 8.166], [10.114, 9.49, 9.663], [4.418, 4.032, 20.068], [3.385, 9.433, 21.124], [2.042, 9.393, 24.735], [9.786, 4.294, 19.537], [4.171, 3.096, 11.052], [2.786, 7.772, 18.962], [9.452, 0.453, 18.662], [7.284, 5.895, 24.737], [4.309, 4.726, 18.064], [2.947, 8.046, 16.268], [2.356, 7.643, 22.918], [10.099, 9.398, 24.685], [10.096, 5.902, 24.692], [8.666, 9.459, 21.059], [3.137, 0.773, 18.707], [6.136, 0.645, 24.306], [4.886, 4.152, 22.725], [8.728, 5.898, 23.215], [8.17, 8.296, 18.226], [8.757, 7.756, 20.018], [4.886, 0.645, 22.72], [7.612, 4.147, 22.922], [7.09, 6.148, 12.799], [7.611, 0.646, 22.921], [6.455, 7.949, 20.09], [4.842, 5.905, 24.683], [7.836, 3.296, 17.861], [0.849, 2.033, 20.573], [6.14, 4.147, 24.309], [2.476, 0.737, 20.499], [7.61, 7.647, 22.924], [6.09, 6.546, 21.248], [2.359, 0.645, 22.918], [10.138, 0.646, 22.731], [10.098, 2.396, 24.686], [7.285, 9.397, 24.737], [2.357, 4.149, 22.912], [3.474, 9.394, 23.201], [4.843, 9.398, 24.674], [9.833, 0.67, 20.543], [3.072, 10.029, 17.012], [0.894, 0.645, 24.312], [10.138, 4.149, 22.732], [6.136, 7.646, 24.31], [2.779, 3.217, 16.559], [0.894, 4.146, 24.313], [4.117, 5.858, 21.079], [0.892, 7.644, 24.316], [8.234, 6.084, 21.093], [2.04, 5.891, 24.736], [0.926, 9.854, 20.625], [2.041, 2.398, 24.729], [5.789, 6.4, 14.164], [6.237, 5.129, 19.854], [7.741, 3.701, 19.693], [3.477, 5.896, 23.204], [8.726, 9.397, 23.214], [4.844, 2.397, 24.674], [0.784, 4.182, 20.704], [7.285, 2.396, 24.733], [8.329, 0.224, 16.249], [2.3, 3.972, 19.244], [8.728, 2.396, 23.212], [1.801, 7.93, 20.607], [3.475, 2.398, 23.199], [5.873, 2.682, 19.712], [8.527, 2.23, 21.009], [10.139, 7.643, 22.731], [1.316, 6.018, 21.071], [1.415, 7.495, 17.447], [9.503, 9.426, 17.268], [4.886, 7.645, 22.722], [1.733, 5.512, 17.142], [9.317, 2.462, 12.166], [5.038, 9.824, 17.296], [3.716, 4.63, 14.082], [0.31, 6.406, 14.1], [4.541, 8.874, 13.87], [5.955, 0.09, 20.167], [1.541, 0.745, 13.159], [1.032, 9.653, 17.421], [5.54, 2.109, 16.785], [5.502, 7.264, 17.534], [10.31, 2.752, 17.072], [10.62, 7.69, 19.294], [2.984, 0.351, 15.306], [10.205, 7.714, 16.364], [3.516, 2.418, 21.114]]}, "run_times": ["melt and quench of 2 cells with the learned potential PET-MAD, 64 runs (160 atoms): 1,939 to 7,159 s each on 4 vCPUs (AMD EPYC, Intel Xeon).", "r²SCAN relaxation, 127 runs (160 atoms): 325 to 2,593 s each on 16 vCPUs (AMD EPYC, Intel Xeon).", "HSE06 single point, 4 runs (160 atoms): 514 to 801 s each on 16 vCPUs (AMD EPYC, Intel Xeon)."]}